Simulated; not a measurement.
{"formula": "AgHg2NpO6", "space_group": "P-1", "property": "spin–orbit splittings at the band edges", "method": {"name": "r²SCAN with spin–orbit coupling", "program": "dft", "known_error": "In our tests on 11 semiconductors with no atom heavier than tellurium, r²SCAN's split-off energies were typically 5% under the measured ones (in Carrier and Wei, arXiv:cond-mat/0403409), while its gaps are usually too narrow, and its spin splittings have had only one test against measurement (Sakano et al., arXiv:1205.3005)."}, "notes": ["The bands, and so the gap, were made self-consistent with spin–orbit coupling, with no atom moved.", "The crystal has an inversion, which with time reversal keeps every level twofold, so no band's spins are split.", "Coordinates of k are in the reciprocal axes of the conventional cell.", "The remaining notes are on the crystal's structure and ground state.", "Where empty 5f levels set the gap, that in r²SCAN+rVV10 can be far narrower than a hybrid functional's, and we haven't tested it against measurement."], "caution": "The crystal's structure or ground state is in some doubt; see the notes after the results.", "values": {"r²SCAN_gap_without_the_coupling_eV": 0.28, "r²SCAN_gap_with_the_coupling_eV": 0.2, "valence_top_at": "zone-boundary point k = (0, 0, 0.5)", "conduction_bottom_at": "zone-boundary point k = (0, 0.5, −0.5)", "valence_spin_splitting_meV": 0, "valence_spin_splitting_coefficient_α_eV_Å": 0, "conduction_spin_splitting_meV": 0, "conduction_spin_splitting_coefficient_α_eV_Å": 0}, "structure": {"cell": {"a": 5.224, "b": 6.087, "c": 6.279, "alpha": 100.22, "beta": 118.83, "gamma": 110.61}, "sites": [["Ag", "1a", 0, 0, 0], ["Hg", "2i", 0.483, 0.1632, 0.7379], ["Np", "1g", 0, 0.5, 0.5], ["O", "2i", 0.0943, 0.8893, 0.7102], ["O", "2i", 0.1235, 0.6344, 0.2697], ["O", "2i", 0.4428, 0.5987, 0.7541]], "relaxed_in": "r²SCAN+rVV10", "starting_structure": "a calculated one from the Alexandria database"}, "ground_state": {"method": "r²SCAN+rVV10", "program": "dft", "energy_above_hull_meV_per_atom": 59, "magnetic_order": "none"}, "notes_on_the_results": {"notes": ["Without the coupling, the conduction edge at the zone-boundary point k = (0, 0.5, 0) has three levels within 957 meV. With it, the second pair of levels there lies 647 meV higher than the first, and the third 1.15 eV higher. The closest fit to one threefold level has a split-off energy of 563 meV. That doesn't count as a value, since they may be unrelated f levels of Np.", "Without the coupling, the valence edge isn't a threefold level that lies clear of the other bands, so it gets no split-off energy.", "The remaining notes are on the crystal's structure and ground state.", "The crystal's strongest bonds, judged by their lengths, formed layers before its relaxation, and now form a three-dimensional network."]}, "run_times": {"this_property": ["r²SCAN single point (10 atoms, 64 k-points): 6 s on 4 vCPUs (AMD EPYC).", "r²SCAN single point (10 atoms, 252 k-points): 6 s on 16 vCPUs (AMD EPYC).", "r²SCAN single point with band energies, 2 runs (10 atoms, 150 k-points): 14 s (bands at 68 k-points) and 21 s (bands at 456 k-points) on 16 vCPUs (Intel Xeon).", "r²SCAN single point with band energies (10 atoms, 150 k-points, bands at 30 k-points): 12 s on 4 vCPUs (AMD EPYC).", "r²SCAN+SOC single point with band energies (10 atoms, 120 k-points, with a search for the band edges over many further k-points): 3.5 min on 16 vCPUs (Intel Xeon).", "Together these used 68 vCPU-minutes."]}}